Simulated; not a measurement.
{"formula": "CsNiHfS3", "space_group": "P-1", "property": "band gap", "method": {"name": "HSE06, without phonons or spin–orbit coupling, but for the values that name the coupling", "program": "dft", "known_error": "In our tests on 44 magnetic insulators of 3d metals, HSE06 missed the measured gap, mostly an edge of absorption, by 0.7 eV on average, and was usually too wide."}, "notes": ["Whether the gap is direct is judged in the zone of the magnetic cell, which is twice as large as the crystal's primitive cell and folds its bands.", "HSE06 can open a false gap in a magnetic chalcogenide, pnictide or intermetallic compound of V, Cr, Fe, Co or Ni that is really a metal, or make a real gap far too wide: in one of our tests three times the measured one.", "That is with the moments along c, and is only an estimate, since a magnet's band edges may be other states in the two methods.", "The remaining notes are on the crystal's structure and ground state.", "r²SCAN's large moments can open a gap in a chalcogenide or pnictide of Fe, Co or Ni that is really a metal, as FeSe is, though a real gap may also be over twice as wide.", "r²SCAN can choose the wrong magnetic order, or give one to a crystal that really has none."], "values": {"band_gap_eV": 1.55, "gap_type": "indirect, but nearly direct", "least_direct_gap_eV": 1.57, "band_gap_with_spin_orbit_eV": 1.55, "sizes_of_the_largest_moments_within_atomic_spheres_μB": {"Ni": 0.94}}, "structure": {"cell": {"a": 3.727, "b": 9.114, "c": 9.594, "alpha": 63.87, "beta": 89.81, "gamma": 89.65}, "sites": [["Cs", "2i", 0.2431, 0.2706, 0.2556], ["Ni", "2i", 0.2199, 0.42, 0.5921], ["Hf", "2i", 0.2461, 0.8139, 0.1622], ["S", "2i", 0.2519, 0.3689, 0.8513], ["S", "2i", 0.2526, 0.9798, 0.8577], ["S", "2i", 0.2678, 0.7037, 0.4494]], "relaxed_in": "r²SCAN", "starting_structure": "a calculated one from the Alexandria database"}, "ground_state": {"method": "r²SCAN", "program": "dft", "energy_above_hull_meV_per_atom": 0, "band_gap_eV": 0.53, "band_gap_with_spin_orbit_eV": 0.52, "magnetic_order": "antiferromagnetic"}, "notes_on_the_results": {"notes": ["Spin–orbit coupling doesn't change the gap in r²SCAN on this structure, and so is taken not to change HSE06's.", "The remaining notes are on the crystal's structure and ground state.", "The crystal's relaxation began in space group P2_1/m with 12 atoms in the primitive cell, and didn't keep that symmetry.", "Against the structure on which the magnetic orders were first compared, the lowest one's relaxation shifts atoms by up to 0.11 Å."]}, "run_times": {"this_property": ["HSE06 single point with band energies (24 atoms, 18 k-points, bands at 7 k-points, spin-polarised): 85 s on 32 vCPUs (AMD EPYC)."]}}